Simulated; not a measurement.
{"formula": "Zr3Mn2Ga6", "space_group": "Pmmn", "property": "magnetic ground state among collinear orders", "method": {"name": "r²SCAN", "program": "dft", "known_error": "On metals of V to Ni other than oxides and halides in our tests, it told rightly whether a magnet has a net moment or is an antiferromagnet in 82 of 96, made strong magnets' net moments 14% too large on average, and gave moments to 13 of 22 that have no magnetic order. Its competing phases and elements may have used one too. Put on one zero, their energies agreed within 0.13 meV per atom in nine of ten, but about one magnetic run in fifty ended in another state."}, "notes": ["The moments are spins alone, and a site's is that within a sphere whose radius is about 0.4 of its atom's shortest bond.", "A label such as Zr1 counts that element's sites, in the structure's order.", "r²SCAN can give a metal moments that are too large, or that the real one lacks, and can choose the wrong order."], "caution": "Some of these results are doubtful; see the notes after them.", "structure": {"origin_choice": 2, "cell": {"a": 5.476, "b": 8.778, "c": 7.775}, "sites": [["Zr", "2a", 0.25, 0.25, 0.2319], ["Zr", "4e", 0.25, 0.5299, 0.6432], ["Mn", "4c", 0, 0, 0], ["Ga", "2a", 0.25, 0.25, 0.8698], ["Ga", "2b", 0.25, 0.75, 0.9215], ["Ga", "4e", 0.25, 0.5617, 0.2691], ["Ga", "4f", 0.0083, 0.25, 0.5498]], "relaxed_in": "r²SCAN", "starting_structure": "a calculated one from the Materials Project"}, "values": {"magnetic_order": "antiferromagnetic", "kind_of_order_is_decided_in_this_method": true, "net_moment_μB_per_formula_unit": 0.0, "site_moments_μB": {"Zr1": [0.07, -0.07, 0.0], "Zr2": [0.14, -0.14, 0.0], "Mn": [3.49, -3.49], "Ga1": [0.05, -0.05, 0.0], "Ga2": [0.07, -0.07, 0.0], "Ga3": [0.03, -0.03, 0.0]}, "list_of_orders": [{"order": "the ground state's order (spins opposed in half of the Mn–Mn pairs at 2.76 Å, none at 4.40 Å and none at 7.73 Å)", "energy_meV_per_magnetic_atom": -17.4}, {"order": "spins opposed in none of the Mn–Mn pairs at 2.76 Å, none at 4.40 Å and all at 7.73 Å", "energy_meV_per_magnetic_atom": -14.9}, {"order": "spins opposed in half of the Mn–Mn pairs at 2.76 Å, none at 4.40 Å and all at 7.73 Å", "energy_meV_per_magnetic_atom": -11.1}, {"order": "spins opposed in none of the Mn–Mn pairs at 2.76 Å, half at 4.40 Å and all at 7.73 Å", "energy_meV_per_magnetic_atom": -10.2}, {"order": "parallel spins", "energy_meV_per_magnetic_atom": 0}, {"order": "spins opposed in all of the Mn–Mn pairs at 2.76 Å, none at 4.40 Å and all at 7.73 Å", "energy_meV_per_magnetic_atom": 46}]}, "ground_state": {"method": "r²SCAN", "program": "dft", "energy_above_hull_meV_per_atom": 0}, "notes_on_the_results": {"notes": ["By their coarse meshes of k-points, the list's energies can be several meV off.", "Spins are opposed in half of the Mn–Mn pairs at 2.74 Å. The spins form (100) layers 2.7 Å apart, two up and two down.", "This is the lowest state found from 21 collinear starts. The list's distances and energies, per Mn, are from rougher runs with fewer k-points, on the structure relaxed from parallel spins. With the two compared states relaxed and with the full k-points, this state lies 28 meV per Mn below parallel spins. The list leaves out further states, from −5.8 up.", "By our own fit to the orders' energies, the couplings compete. So a non-collinear order, which this search leaves out, is likely to be lower.", "In its magnetic order, a distortion shifts atoms by up to 0.04 Å, which is averaged out in the structure that is given."]}}